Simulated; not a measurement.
{"series": "Quadrupole couplings: single H atoms in oxygen vacancies in amorphous In–Ga–Zn oxide (In:Ga:Zn = 1:3:6)", "what_changes": "the site", "about": "These values are gathered from the members' own records, and the series may have further members that aren't given here. A pair of members is compared in the methods that have both. The methods disagree on it if two put it in opposite orders, each by more than any stated margin, and it's otherwise too close to tell if one is within that margin. Signs are counted likewise. A percentage is null where the mean size is within the margin. Agreement between methods doesn't show that they're right.", "quantities": [{"quantity": "the size of ⁷¹Ga's C_Q at the nearest metal to an H on metal at charge +1, in MHz", "methods_and_checks": ["Plane-wave PAW DFT in VASP 6.6.1, with the potentials In_d, Ga_d_GW, Zn, O and H, at 450 eV, in a periodic amorphous cell of about 72 metal atoms, made self-consistent at the one k-point (¼, ¼, ¼). Each run begins with a rough one in PBEsol, which in a charged cell gives a BRMIX warning, as it starts from neutral atoms. Every run is a single point at a structure that r²SCAN relaxed in our DFT code, in a cell that a learned potential had quenched. A defect's structure is a minimum from a search about one site. It needn't be the lowest there, nor its charge the stable one. The cell has one defect for about 100 O, and a uniform background cancels any charge. Its O are matched to the perfect film's by the least movement, which also names any vacant site, and a distance from the defect is from the nearest of that site and its H. r²SCAN and LAK are meta-GGAs, and HSE06 is a screened hybrid. A quadrupole coupling, as NMR sees it, is C_Q = eQV_zz/h, where V_zz is the largest principal value in size of the electric field gradient at the nucleus, with the atoms at rest and no spin. η is that tensor's asymmetry, from 0 to 1, and near 1 the sign of C_Q means little. Q is 2.85783 for ²H, −25.58 for ¹⁷O, 772 for ¹¹⁵In, 107 for ⁷¹Ga and 122 for ⁶⁷Zn, in mb (Pyykkö, Mol. Phys. 116, 1328, 2018), the last good to 8%. The cores are frozen, so their polarisation is left out. The atoms described are any H, any hydroxyl's O, the nearest metal to any H on metal and, where electrons are trapped, the nearby metal or pair of metals whose spheres gain most s electrons in r²SCAN. Beside an H, those must also match the metals that hold the electrons in our DFT code. If that leaves no O or no metal, the most changed one is added, which is that within 4 Å whose 1s level the defect moves most, up or down. In, Ga and Zn count as bonded to O within 2.65, 2.35 and 2.5 Å, and to H within 2.45, 2.2 and 2.25, and H to O within 1.3. Against PySCF's r²SCAN with all electrons in 11 small molecules, the gradients at In, Ga and Zn were on average 10 to 12% too small with the usual potentials, and 2 to 4% with semicore ones, which free the next s and p shells. With either they were about 4% too small at O, and 3% too large at H. In four cells of amorphous InGaZnO₄, semicore potentials raised In's by 10%, Ga's by 9% and Zn's by 4%. No value here is corrected for that. In five defects' cells with the usual potentials, a cutoff of 600 eV or four k-points moved an element's in r²SCAN by under 1% on average. No larger cell was tried, and no second code has repeated a film. Against seven measured couplings of Zn, Ga and O in crystalline oxides and hydroxides, r²SCAN's median miss was 20%, which misses our bar of 15%, LAK's 20% and HSE06's 18%. r²SCAN's were 20 to 26% too small at three Ga, 43% at the one Zn, and up to 17% too large at three O. With semicore potentials, which we tried afterwards, its median miss was 18%. We found none at In or H, or in a film."], "members": [{"member": "cell 1, site 138, Ga 15 (3 O and 1 H)", "r²SCAN": 15.3, "LAK": 15.4, "HSE06": 16.2}, {"member": "cell 1, site 139, Ga 9 (3 O and 1 H)", "note": "Its form leaves a lasting rearrangement of the film.", "r²SCAN": 28.3, "LAK": 27.9, "HSE06": 28.8}, {"member": "cell 1, site 88, Ga 26 (3 O and 1 H)", "r²SCAN": 25.6, "LAK": 25.2, "HSE06": 26.4}, {"member": "cell 2, site 146, Ga 8 (3 O and 1 H)", "r²SCAN": 7.7, "LAK": 7.7, "HSE06": 8.0}, {"member": "cell 2, site 80, Ga 7 (3 O and 1 H)", "r²SCAN": 25.3, "LAK": 25.3, "HSE06": 26.3}, {"member": "cell 3, site 120, Ga 8 (3 O and 1 H)", "r²SCAN": 11.3, "LAK": 11.2, "HSE06": 11.7}, {"member": "cell 4, site 108, Ga 20 (3 O and 1 H)", "note": "Its form leaves a lasting rearrangement of the film.", "r²SCAN": 11.2, "LAK": 11.1, "HSE06": 11.7}, {"member": "cell 4, site 70, Ga 22 (3 O and 1 H)", "r²SCAN": 11.8, "LAK": 12.0, "HSE06": 12.3}, {"member": "cell 5, site 106, Ga 24 (3 O and 1 H)", "r²SCAN": 10.2, "LAK": 10.1, "HSE06": 10.4}, {"member": "cell 6, site 124, Ga 7 (3 O and 1 H)", "r²SCAN": 18.1, "LAK": 18.2}, {"member": "cell 6, site 73, Ga 16 (3 O and 1 H)", "r²SCAN": 14.7, "LAK": 14.8, "HSE06": 15.0}, {"member": "cell 8, site 103, Ga 16 (3 O and 1 H)", "r²SCAN": 18.3, "LAK": 18.3, "HSE06": 19.3}, {"member": "cell 8, site 78, Ga 13 (3 O and 1 H)", "r²SCAN": 12.1, "LAK": 12.2, "HSE06": 12.6}]}, {"quantity": "the size of ²H's C_Q at an H on metal at charge +1, in MHz", "methods_and_checks": ["Plane-wave PAW DFT in VASP 6.6.1, with the potentials In_d, Ga_d_GW, Zn, O and H, at 450 eV, in a periodic amorphous cell of about 72 metal atoms, made self-consistent at the one k-point (¼, ¼, ¼). Each run begins with a rough one in PBEsol, which in a charged cell gives a BRMIX warning, as it starts from neutral atoms. Every run is a single point at a structure that r²SCAN relaxed in our DFT code, in a cell that a learned potential had quenched. A defect's structure is a minimum from a search about one site. It needn't be the lowest there, nor its charge the stable one. The cell has one defect for about 100 O, and a uniform background cancels any charge. Its O are matched to the perfect film's by the least movement, which also names any vacant site, and a distance from the defect is from the nearest of that site and its H. r²SCAN and LAK are meta-GGAs, and HSE06 is a screened hybrid. A quadrupole coupling, as NMR sees it, is C_Q = eQV_zz/h, where V_zz is the largest principal value in size of the electric field gradient at the nucleus, with the atoms at rest and no spin. η is that tensor's asymmetry, from 0 to 1, and near 1 the sign of C_Q means little. Q is 2.85783 for ²H, −25.58 for ¹⁷O, 772 for ¹¹⁵In, 107 for ⁷¹Ga and 122 for ⁶⁷Zn, in mb (Pyykkö, Mol. Phys. 116, 1328, 2018), the last good to 8%. The cores are frozen, so their polarisation is left out. The atoms described are any H, any hydroxyl's O, the nearest metal to any H on metal and, where electrons are trapped, the nearby metal or pair of metals whose spheres gain most s electrons in r²SCAN. Beside an H, those must also match the metals that hold the electrons in our DFT code. If that leaves no O or no metal, the most changed one is added, which is that within 4 Å whose 1s level the defect moves most, up or down. In, Ga and Zn count as bonded to O within 2.65, 2.35 and 2.5 Å, and to H within 2.45, 2.2 and 2.25, and H to O within 1.3. Against PySCF's r²SCAN with all electrons in 11 small molecules, the gradients at In, Ga and Zn were on average 10 to 12% too small with the usual potentials, and 2 to 4% with semicore ones, which free the next s and p shells. With either they were about 4% too small at O, and 3% too large at H. In four cells of amorphous InGaZnO₄, semicore potentials raised In's by 10%, Ga's by 9% and Zn's by 4%. No value here is corrected for that. In five defects' cells with the usual potentials, a cutoff of 600 eV or four k-points moved an element's in r²SCAN by under 1% on average. No larger cell was tried, and no second code has repeated a film. Against seven measured couplings of Zn, Ga and O in crystalline oxides and hydroxides, r²SCAN's median miss was 20%, which misses our bar of 15%, LAK's 20% and HSE06's 18%. r²SCAN's were 20 to 26% too small at three Ga, 43% at the one Zn, and up to 17% too large at three O. With semicore potentials, which we tried afterwards, its median miss was 18%. We found none at In or H, or in a film."], "members": [{"r²SCAN": 0.047, "LAK": 0.05, "HSE06": 0.048}, {"note": "Its form leaves a lasting rearrangement of the film.", "r²SCAN": 0.075, "LAK": 0.078, "HSE06": 0.076}, {"r²SCAN": 0.088, "LAK": 0.093, "HSE06": 0.089}, {"r²SCAN": 0.048, "LAK": 0.049, "HSE06": 0.05}, {"r²SCAN": 0.077, "LAK": 0.079, "HSE06": 0.079}, {"r²SCAN": 0.049, "LAK": 0.051, "HSE06": 0.051}, {"r²SCAN": 0.04}, {"r²SCAN": 0.063, "LAK": 0.066, "HSE06": 0.064}, {"r²SCAN": 0.034, "LAK": 0.035, "HSE06": 0.036}, {"note": "Its form leaves a lasting rearrangement of the film.", "r²SCAN": 0.059, "LAK": 0.061, "HSE06": 0.061}, {"r²SCAN": 0.069, "LAK": 0.072, "HSE06": 0.07}, {"note": "Its form leaves a lasting rearrangement of the film.", "r²SCAN": 0.025, "LAK": 0.027, "HSE06": 0.027}, {"LAK": 0.045, "HSE06": 0.044}, {"r²SCAN": 0.071, "LAK": 0.074, "HSE06": 0.073}, {"r²SCAN": 0.086, "LAK": 0.088, "HSE06": 0.09}, {"r²SCAN": 0.082, "LAK": 0.084, "HSE06": 0.085}, {"r²SCAN": 0.066, "LAK": 0.068, "HSE06": 0.067}, {"r²SCAN": 0.037, "LAK": 0.038, "HSE06": 0.038}, {"r²SCAN": 0.076, "LAK": 0.078, "HSE06": 0.077}, {"r²SCAN": 0.048, "LAK": 0.05, "HSE06": 0.05}, {"r²SCAN": 0.065, "LAK": 0.067, "HSE06": 0.067}, {"r²SCAN": 0.078, "LAK": 0.081, "HSE06": 0.08}, {"note": "Its form leaves a lasting rearrangement of the film.", "r²SCAN": 0.053, "LAK": 0.055, "HSE06": 0.055}, {"r²SCAN": 0.067, "LAK": 0.069, "HSE06": 0.069}]}, {"quantity": "the size of ²H's C_Q at an H on metal at charge −1 (with two electrons trapped on metals), in MHz", "methods_and_checks": ["Plane-wave PAW DFT in VASP 6.6.1, with the potentials In_d, Ga_d_GW, Zn, O and H, at 450 eV, in a periodic amorphous cell of about 72 metal atoms, made self-consistent at the one k-point (¼, ¼, ¼). Each run begins with a rough one in PBEsol, which in a charged cell gives a BRMIX warning, as it starts from neutral atoms. Every run is a single point at a structure that r²SCAN relaxed in our DFT code, in a cell that a learned potential had quenched. A defect's structure is a minimum from a search about one site. It needn't be the lowest there, nor its charge the stable one. The cell has one defect for about 100 O, and a uniform background cancels any charge. Its O are matched to the perfect film's by the least movement, which also names any vacant site, and a distance from the defect is from the nearest of that site and its H. r²SCAN and LAK are meta-GGAs, and HSE06 is a screened hybrid. A quadrupole coupling, as NMR sees it, is C_Q = eQV_zz/h, where V_zz is the largest principal value in size of the electric field gradient at the nucleus, with the atoms at rest and no spin. η is that tensor's asymmetry, from 0 to 1, and near 1 the sign of C_Q means little. Q is 2.85783 for ²H, −25.58 for ¹⁷O, 772 for ¹¹⁵In, 107 for ⁷¹Ga and 122 for ⁶⁷Zn, in mb (Pyykkö, Mol. Phys. 116, 1328, 2018), the last good to 8%. The cores are frozen, so their polarisation is left out. The atoms described are any H, any hydroxyl's O, the nearest metal to any H on metal and, where electrons are trapped, the nearby metal or pair of metals whose spheres gain most s electrons in r²SCAN. Beside an H, those must also match the metals that hold the electrons in our DFT code. If that leaves no O or no metal, the most changed one is added, which is that within 4 Å whose 1s level the defect moves most, up or down. In, Ga and Zn count as bonded to O within 2.65, 2.35 and 2.5 Å, and to H within 2.45, 2.2 and 2.25, and H to O within 1.3. Against PySCF's r²SCAN with all electrons in 11 small molecules, the gradients at In, Ga and Zn were on average 10 to 12% too small with the usual potentials, and 2 to 4% with semicore ones, which free the next s and p shells. With either they were about 4% too small at O, and 3% too large at H. In four cells of amorphous InGaZnO₄, semicore potentials raised In's by 10%, Ga's by 9% and Zn's by 4%. No value here is corrected for that. In five defects' cells with the usual potentials, a cutoff of 600 eV or four k-points moved an element's in r²SCAN by under 1% on average. No larger cell was tried, and no second code has repeated a film. Against seven measured couplings of Zn, Ga and O in crystalline oxides and hydroxides, r²SCAN's median miss was 20%, which misses our bar of 15%, LAK's 20% and HSE06's 18%. r²SCAN's were 20 to 26% too small at three Ga, 43% at the one Zn, and up to 17% too large at three O. With semicore potentials, which we tried afterwards, its median miss was 18%. We found none at In or H, or in a film."], "members": [{"note": "Its form leaves a lasting rearrangement of the film. Its form is of a sort that in HSE06 is almost never as stable as charge +1, except in Ga-rich films with no In."}, {"note": "Its form is shallow in r²SCAN, and may ionise in a larger cell. Its form is of a sort that in HSE06 is almost never as stable as charge +1, except in Ga-rich films with no In.", "r²SCAN": 0.077, "LAK": 0.081, "HSE06": 0.078}, {"note": "Its form is shallow in r²SCAN, and may ionise in a larger cell. Its form lies over another that a wider search found at its site. Its form is of a sort that in HSE06 is almost never as stable as charge +1, except in Ga-rich films with no In.", "r²SCAN": 0.077, "LAK": 0.079, "HSE06": 0.08}, {"note": "Its form lies over another that a wider search found at its site. Its form is of a sort that in HSE06 is almost never as stable as charge +1, except in Ga-rich films with no In.", "r²SCAN": 0.028, "LAK": 0.029, "HSE06": 0.03}, {"note": "Its form is of a sort that in HSE06 is almost never as stable as charge +1, except in Ga-rich films with no In.", "r²SCAN": 0.076, "LAK": 0.078, "HSE06": 0.078}, {"note": "Its form is shallow in r²SCAN, and may ionise in a larger cell. Its form lies over another that a wider search found at its site. Its form is of a sort that in HSE06 is almost never as stable as charge +1, except in Ga-rich films with no In.", "r²SCAN": 0.055, "LAK": 0.057, "HSE06": 0.057}, {"note": "Its form is of a sort that in HSE06 is almost never as stable as charge +1, except in Ga-rich films with no In.", "r²SCAN": 0.053, "LAK": 0.056, "HSE06": 0.054}, {"note": "Its form is of a sort that in HSE06 is almost never as stable as charge +1, except in Ga-rich films with no In.", "r²SCAN": 0.096, "LAK": 0.099, "HSE06": 0.098}, {"note": "Its form is shallow in r²SCAN, and may ionise in a larger cell. Its form is of a sort that in HSE06 is almost never as stable as charge +1, except in Ga-rich films with no In.", "r²SCAN": 0.072, "LAK": 0.075, "HSE06": 0.073}, {"note": "Its form is shallow in r²SCAN, and may ionise in a larger cell. Its form lies over another that a wider search found at its site. Its form is of a sort that in HSE06 is almost never as stable as charge +1, except in Ga-rich films with no In.", "r²SCAN": 0.058, "LAK": 0.06, "HSE06": 0.058}, {"note": "Its form lies over another that a wider search found at its site. Its form is of a sort that in HSE06 is almost never as stable as charge +1, except in Ga-rich films with no In.", "r²SCAN": 0.078, "LAK": 0.08, "HSE06": 0.08}, {"note": "Its form is of a sort that in HSE06 is almost never as stable as charge +1, except in Ga-rich films with no In.", "r²SCAN": 0.075, "LAK": 0.078, "HSE06": 0.076}, {"note": "Its form leaves a lasting rearrangement of the film. Its form lies over another that a wider search found at its site. Its form is of a sort that in HSE06 is almost never as stable as charge +1, except in Ga-rich films with no In. Its form relaxes to another structure in HSE06.", "r²SCAN": 0.061, "LAK": 0.064, "HSE06": 0.063}, {"note": "Its form is shallow in r²SCAN, and may ionise in a larger cell. Its form is of a sort that in HSE06 is almost never as stable as charge +1, except in Ga-rich films with no In.", "r²SCAN": 0.068, "LAK": 0.07, "HSE06": 0.071}, {"note": "Its form is of a sort that in HSE06 is almost never as stable as charge +1, except in Ga-rich films with no In.", "r²SCAN": 0.058, "LAK": 0.06, "HSE06": 0.059}, {"note": "Its form is shallow in r²SCAN, and may ionise in a larger cell. Its form lies over another that a wider search found at its site. Its form is of a sort that in HSE06 is almost never as stable as charge +1, except in Ga-rich films with no In.", "r²SCAN": 0.073, "LAK": 0.076, "HSE06": 0.072}, {"note": "Its form is of a sort that in HSE06 is almost never as stable as charge +1, except in Ga-rich films with no In.", "r²SCAN": 0.063, "LAK": 0.065, "HSE06": 0.065}, {"note": "Its form is shallow in r²SCAN, and may ionise in a larger cell. Its form lies over another that a wider search found at its site. Its form is of a sort that in HSE06 is almost never as stable as charge +1, except in Ga-rich films with no In.", "r²SCAN": 0.057, "LAK": 0.059, "HSE06": 0.058}, {"note": "Its form is shallow in r²SCAN, and may ionise in a larger cell. Its form lies over another that a wider search found at its site. Its form is of a sort that in HSE06 is almost never as stable as charge +1, except in Ga-rich films with no In.", "r²SCAN": 0.089, "LAK": 0.091, "HSE06": 0.092}, {"note": "Its form is shallow in r²SCAN, and may ionise in a larger cell. Its form lies over another that a wider search found at its site. Its form is of a sort that in HSE06 is almost never as stable as charge +1, except in Ga-rich films with no In.", "r²SCAN": 0.067, "LAK": 0.07, "HSE06": 0.07}, {"note": "Its form lies over another that a wider search found at its site. Its form is of a sort that in HSE06 is almost never as stable as charge +1, except in Ga-rich films with no In.", "r²SCAN": 0.05, "LAK": 0.052, "HSE06": 0.052}, {"note": "Its form is shallow in r²SCAN, and may ionise in a larger cell. Its form is of a sort that in HSE06 is almost never as stable as charge +1, except in Ga-rich films with no In.", "r²SCAN": 0.069, "LAK": 0.072, "HSE06": 0.072}, {"note": "Its form is shallow in r²SCAN, and may ionise in a larger cell. Its form is of a sort that in HSE06 is almost never as stable as charge +1, except in Ga-rich films with no In.", "r²SCAN": 0.062, "LAK": 0.063, "HSE06": 0.064}, {"note": "Its form lies over another that a wider search found at its site. Its form is of a sort that in HSE06 is almost never as stable as charge +1, except in Ga-rich films with no In.", "r²SCAN": 0.053, "LAK": 0.054, "HSE06": 0.055}, {"note": "Its form is of a sort that in HSE06 is almost never as stable as charge +1, except in Ga-rich films with no In.", "r²SCAN": 0.057, "LAK": 0.059, "HSE06": 0.059}, {"note": "Its form is of a sort that in HSE06 is almost never as stable as charge +1, except in Ga-rich films with no In.", "r²SCAN": 0.068, "LAK": 0.07, "HSE06": 0.07}, {"note": "Its form lies over another that a wider search found at its site. Its form is of a sort that in HSE06 is almost never as stable as charge +1, except in Ga-rich films with no In.", "r²SCAN": 0.062, "LAK": 0.064, "HSE06": 0.064}, {"note": "Its form is shallow in r²SCAN, and may ionise in a larger cell. Its form is of a sort that in HSE06 is almost never as stable as charge +1, except in Ga-rich films with no In.", "r²SCAN": 0.081, "LAK": 0.084, "HSE06": 0.081}, {"note": "Its form lies over another that a wider search found at its site. Its form is of a sort that in HSE06 is almost never as stable as charge +1, except in Ga-rich films with no In.", "r²SCAN": 0.037, "LAK": 0.038, "HSE06": 0.038}, {"note": "Its form lies over another that a wider search found at its site. Its form is of a sort that in HSE06 is almost never as stable as charge +1, except in Ga-rich films with no In.", "r²SCAN": 0.052, "LAK": 0.054, "HSE06": 0.053}, {"note": "Its form is shallow in r²SCAN, and may ionise in a larger cell. Its form lies over another that a wider search found at its site. Its form is of a sort that in HSE06 is almost never as stable as charge +1, except in Ga-rich films with no In.", "r²SCAN": 0.064, "LAK": 0.066, "HSE06": 0.066}]}, {"quantity": "the size of ¹⁷O's C_Q at the most changed O within 4 Å at charge −1 (with two electrons trapped on metals), in MHz", "methods_and_checks": ["Plane-wave PAW DFT in VASP 6.6.1, with the potentials In_d, Ga_d_GW, Zn, O and H, at 450 eV, in a periodic amorphous cell of about 72 metal atoms, made self-consistent at the one k-point (¼, ¼, ¼). Each run begins with a rough one in PBEsol, which in a charged cell gives a BRMIX warning, as it starts from neutral atoms. Every run is a single point at a structure that r²SCAN relaxed in our DFT code, in a cell that a learned potential had quenched. A defect's structure is a minimum from a search about one site. It needn't be the lowest there, nor its charge the stable one. The cell has one defect for about 100 O, and a uniform background cancels any charge. Its O are matched to the perfect film's by the least movement, which also names any vacant site, and a distance from the defect is from the nearest of that site and its H. r²SCAN and LAK are meta-GGAs, and HSE06 is a screened hybrid. A quadrupole coupling, as NMR sees it, is C_Q = eQV_zz/h, where V_zz is the largest principal value in size of the electric field gradient at the nucleus, with the atoms at rest and no spin. η is that tensor's asymmetry, from 0 to 1, and near 1 the sign of C_Q means little. Q is 2.85783 for ²H, −25.58 for ¹⁷O, 772 for ¹¹⁵In, 107 for ⁷¹Ga and 122 for ⁶⁷Zn, in mb (Pyykkö, Mol. Phys. 116, 1328, 2018), the last good to 8%. The cores are frozen, so their polarisation is left out. The atoms described are any H, any hydroxyl's O, the nearest metal to any H on metal and, where electrons are trapped, the nearby metal or pair of metals whose spheres gain most s electrons in r²SCAN. Beside an H, those must also match the metals that hold the electrons in our DFT code. If that leaves no O or no metal, the most changed one is added, which is that within 4 Å whose 1s level the defect moves most, up or down. In, Ga and Zn count as bonded to O within 2.65, 2.35 and 2.5 Å, and to H within 2.45, 2.2 and 2.25, and H to O within 1.3. Against PySCF's r²SCAN with all electrons in 11 small molecules, the gradients at In, Ga and Zn were on average 10 to 12% too small with the usual potentials, and 2 to 4% with semicore ones, which free the next s and p shells. With either they were about 4% too small at O, and 3% too large at H. In four cells of amorphous InGaZnO₄, semicore potentials raised In's by 10%, Ga's by 9% and Zn's by 4%. No value here is corrected for that. In five defects' cells with the usual potentials, a cutoff of 600 eV or four k-points moved an element's in r²SCAN by under 1% on average. No larger cell was tried, and no second code has repeated a film. Against seven measured couplings of Zn, Ga and O in crystalline oxides and hydroxides, r²SCAN's median miss was 20%, which misses our bar of 15%, LAK's 20% and HSE06's 18%. r²SCAN's were 20 to 26% too small at three Ga, 43% at the one Zn, and up to 17% too large at three O. With semicore potentials, which we tried afterwards, its median miss was 18%. We found none at In or H, or in a film."], "members": [{"member": "cell 1, site 138, O 123 (Zn4)", "note": "Its form leaves a lasting rearrangement of the film. Its form is of a sort that in HSE06 is almost never as stable as charge +1, except in Ga-rich films with no In.", "r²SCAN": 2.07, "LAK": 1.98, "HSE06": 2.12}, {"member": "cell 1, site 139, O 145 (Zn3)", "note": "Its form is shallow in r²SCAN, and may ionise in a larger cell. Its form is of a sort that in HSE06 is almost never as stable as charge +1, except in Ga-rich films with no In.", "r²SCAN": 4.39, "LAK": 4.08, "HSE06": 4.48}, {"member": "cell 1, site 88, O 91 (Ga2Zn2)", "note": "Its form is shallow in r²SCAN, and may ionise in a larger cell. Its form lies over another that a wider search found at its site. Its form is of a sort that in HSE06 is almost never as stable as charge +1, except in Ga-rich films with no In.", "r²SCAN": 1.07, "LAK": 0.95, "HSE06": 1.21}, {"member": "cell 2, site 127, O 119 (Ga2Zn)", "note": "Its form lies over another that a wider search found at its site. Its form is of a sort that in HSE06 is almost never as stable as charge +1, except in Ga-rich films with no In.", "r²SCAN": 4.13, "LAK": 3.9, "HSE06": 4.27}, {"member": "cell 2, site 146, O 70 (InZn2)", "note": "Its form is of a sort that in HSE06 is almost never as stable as charge +1, except in Ga-rich films with no In.", "r²SCAN": 4.97, "LAK": 4.69, "HSE06": 5.21}, {"member": "cell 2, site 80, O 70 (InZn3)", "note": "Its form is shallow in r²SCAN, and may ionise in a larger cell. Its form lies over another that a wider search found at its site. Its form is of a sort that in HSE06 is almost never as stable as charge +1, except in Ga-rich films with no In.", "r²SCAN": 2.76, "LAK": 2.65, "HSE06": 2.93}, {"note": "Its form is of a sort that in HSE06 is almost never as stable as charge +1, except in Ga-rich films with no In.", "r²SCAN": 5.8, "LAK": 5.51, "HSE06": 5.94}, {"note": "Its form is of a sort that in HSE06 is almost never as stable as charge +1, except in Ga-rich films with no In.", "r²SCAN": 2.18, "LAK": 2.06, "HSE06": 2.27}, {"member": "cell 3, site 120, O 70 (In2Zn)", "note": "Its form is shallow in r²SCAN, and may ionise in a larger cell. Its form is of a sort that in HSE06 is almost never as stable as charge +1, except in Ga-rich films with no In.", "r²SCAN": 5.38, "LAK": 4.86, "HSE06": 5.68}, {"member": "cell 3, site 127, O 87 (InZn3)", "note": "Its form is shallow in r²SCAN, and may ionise in a larger cell. Its form lies over another that a wider search found at its site. Its form is of a sort that in HSE06 is almost never as stable as charge +1, except in Ga-rich films with no In.", "r²SCAN": 1.61, "LAK": 1.51, "HSE06": 1.73}, {"member": "cell 4, site 108, O 123 (GaZn2)", "note": "Its form lies over another that a wider search found at its site. Its form is of a sort that in HSE06 is almost never as stable as charge +1, except in Ga-rich films with no In.", "r²SCAN": 5.28, "LAK": 4.96, "HSE06": 5.47}, {"member": "cell 4, site 70, O 139 (InGaZn2)", "note": "Its form is of a sort that in HSE06 is almost never as stable as charge +1, except in Ga-rich films with no In.", "r²SCAN": 3.53, "LAK": 3.4, "HSE06": 3.68}, {"member": "cell 4, site 91, O 89 (InGaZn2)", "note": "Its form leaves a lasting rearrangement of the film. Its form lies over another that a wider search found at its site. Its form is of a sort that in HSE06 is almost never as stable as charge +1, except in Ga-rich films with no In. Its form relaxes to another structure in HSE06.", "r²SCAN": 1.09, "LAK": 1.0, "HSE06": 1.1}, {"member": "cell 4, site 91, from a later search, O 102 (InGaZn)", "note": "Its form is shallow in r²SCAN, and may ionise in a larger cell. Its form is of a sort that in HSE06 is almost never as stable as charge +1, except in Ga-rich films with no In.", "r²SCAN": 4.99, "LAK": 4.61, "HSE06": 5.17}, {"member": "cell 5, site 100, O 84 (GaZn3)", "note": "Its form is of a sort that in HSE06 is almost never as stable as charge +1, except in Ga-rich films with no In.", "r²SCAN": 2.13, "LAK": 2.08, "HSE06": 2.19}, {"member": "cell 5, site 106, O 126 (GaZn3)", "note": "Its form is shallow in r²SCAN, and may ionise in a larger cell. Its form lies over another that a wider search found at its site. Its form is of a sort that in HSE06 is almost never as stable as charge +1, except in Ga-rich films with no In.", "r²SCAN": 1.66, "LAK": 1.54, "HSE06": 1.69}, {"member": "cell 5, site 106, from a later search, O 86 (InGaZn)", "note": "Its form is of a sort that in HSE06 is almost never as stable as charge +1, except in Ga-rich films with no In.", "r²SCAN": 4.42, "LAK": 4.07, "HSE06": 4.62}, {"member": "cell 5, site 132, O 114 (Zn4)", "note": "Its form is shallow in r²SCAN, and may ionise in a larger cell. Its form lies over another that a wider search found at its site. Its form is of a sort that in HSE06 is almost never as stable as charge +1, except in Ga-rich films with no In.", "r²SCAN": 3.21, "LAK": 3.09, "HSE06": 3.18}, {"member": "cell 5, site 132, from a later search, O 82 (InGaZn2)", "note": "Its form is shallow in r²SCAN, and may ionise in a larger cell. Its form lies over another that a wider search found at its site. Its form is of a sort that in HSE06 is almost never as stable as charge +1, except in Ga-rich films with no In.", "r²SCAN": 3.19, "LAK": 3.08, "HSE06": 3.28}, {"member": "cell 6, site 124, O 132 (Zn4)", "note": "Its form is shallow in r²SCAN, and may ionise in a larger cell. Its form lies over another that a wider search found at its site. Its form is of a sort that in HSE06 is almost never as stable as charge +1, except in Ga-rich films with no In.", "r²SCAN": 3.35, "LAK": 3.26, "HSE06": 3.47}, {"member": "cell 6, site 124, from a later search, O 147 (GaZn2)", "note": "Its form lies over another that a wider search found at its site. Its form is of a sort that in HSE06 is almost never as stable as charge +1, except in Ga-rich films with no In.", "r²SCAN": 4.36, "LAK": 4.04, "HSE06": 4.56}, {"member": "cell 6, site 73, O 138 (Ga2Zn)", "note": "Its form is shallow in r²SCAN, and may ionise in a larger cell. Its form is of a sort that in HSE06 is almost never as stable as charge +1, except in Ga-rich films with no In.", "r²SCAN": 4.13, "LAK": 3.93, "HSE06": 4.35}, {"member": "cell 6, site 96, O 100 (In2Zn2)", "note": "Its form is shallow in r²SCAN, and may ionise in a larger cell. Its form is of a sort that in HSE06 is almost never as stable as charge +1, except in Ga-rich films with no In.", "r²SCAN": 1.6, "LAK": 1.47, "HSE06": 1.58}, {"member": "cell 7, site 102, O 107 (GaZn2)", "note": "Its form lies over another that a wider search found at its site. Its form is of a sort that in HSE06 is almost never as stable as charge +1, except in Ga-rich films with no In.", "r²SCAN": 4.54, "LAK": 4.25, "HSE06": 4.68}, {"member": "cell 7, site 102, from a later search, O 78 (Zn4)", "note": "Its form is of a sort that in HSE06 is almost never as stable as charge +1, except in Ga-rich films with no In.", "r²SCAN": 2.62, "LAK": 2.45, "HSE06": 2.67}, {"member": "cell 7, site 73, O 95 (Ga2Zn)", "note": "Its form is of a sort that in HSE06 is almost never as stable as charge +1, except in Ga-rich films with no In.", "r²SCAN": 5.09, "LAK": 4.77, "HSE06": 5.31}, {"member": "cell 7, site 91, O 116 (GaZn3)", "note": "Its form lies over another that a wider search found at its site. Its form is of a sort that in HSE06 is almost never as stable as charge +1, except in Ga-rich films with no In.", "r²SCAN": 1.55, "LAK": 1.44, "HSE06": 1.6}, {"member": "cell 8, site 103, O 129 (GaZn2)", "note": "Its form is shallow in r²SCAN, and may ionise in a larger cell. Its form is of a sort that in HSE06 is almost never as stable as charge +1, except in Ga-rich films with no In.", "r²SCAN": 3.12, "LAK": 2.84, "HSE06": 3.34}, {"member": "cell 8, site 132, O 124 (Zn3)", "note": "Its form lies over another that a wider search found at its site. Its form is of a sort that in HSE06 is almost never as stable as charge +1, except in Ga-rich films with no In.", "r²SCAN": 2.47, "LAK": 2.33, "HSE06": 2.55}, {"member": "cell 8, site 78, O 90 (Ga2Zn)", "note": "Its form lies over another that a wider search found at its site. Its form is of a sort that in HSE06 is almost never as stable as charge +1, except in Ga-rich films with no In.", "r²SCAN": 4.84, "LAK": 4.52, "HSE06": 4.99}, {"member": "cell 8, site 78, from a later search, O 87 (GaZn2)", "note": "Its form is shallow in r²SCAN, and may ionise in a larger cell. Its form lies over another that a wider search found at its site. Its form is of a sort that in HSE06 is almost never as stable as charge +1, except in Ga-rich films with no In.", "r²SCAN": 5.12, "LAK": 4.77, "HSE06": 5.39}], "agreement": {"margin": 0.02, "all methods": {"on_each_member's_sign": {"agree": 31, "disagree": 0}, "on_each_pair's_order": {"agree": 451, "disagree": 6, "too_close_to_tell": 8}}, "LAK against r²SCAN": {"on_each_member's_sign": {"agree": 31, "disagree": 0}, "on_each_pair's_order": {"agree": 456, "disagree": 1, "too_close_to_tell": 8}, "mean_difference": -0.212, "mean_absolute_difference_as_percent_of_the_mean_size": 6.2, "mean_absolute_difference_in_changes_between_members_as_percent_of_their_mean_size": 7.8}, "HSE06 against r²SCAN": {"on_each_member's_sign": {"agree": 31, "disagree": 0}, "on_each_pair's_order": {"agree": 455, "disagree": 4, "too_close_to_tell": 6}, "mean_difference": 0.131, "mean_absolute_difference_as_percent_of_the_mean_size": 3.9, "mean_absolute_difference_in_changes_between_members_as_percent_of_their_mean_size": 5.7}}}, {"quantity": "the size of ¹⁷O's C_Q at the most changed O within 4 Å at charge +1, in MHz", "methods_and_checks": ["Plane-wave PAW DFT in VASP 6.6.1, with the potentials In_d, Ga_d_GW, Zn, O and H, at 450 eV, in a periodic amorphous cell of about 72 metal atoms, made self-consistent at the one k-point (¼, ¼, ¼). Each run begins with a rough one in PBEsol, which in a charged cell gives a BRMIX warning, as it starts from neutral atoms. Every run is a single point at a structure that r²SCAN relaxed in our DFT code, in a cell that a learned potential had quenched. A defect's structure is a minimum from a search about one site. It needn't be the lowest there, nor its charge the stable one. The cell has one defect for about 100 O, and a uniform background cancels any charge. Its O are matched to the perfect film's by the least movement, which also names any vacant site, and a distance from the defect is from the nearest of that site and its H. r²SCAN and LAK are meta-GGAs, and HSE06 is a screened hybrid. A quadrupole coupling, as NMR sees it, is C_Q = eQV_zz/h, where V_zz is the largest principal value in size of the electric field gradient at the nucleus, with the atoms at rest and no spin. η is that tensor's asymmetry, from 0 to 1, and near 1 the sign of C_Q means little. Q is 2.85783 for ²H, −25.58 for ¹⁷O, 772 for ¹¹⁵In, 107 for ⁷¹Ga and 122 for ⁶⁷Zn, in mb (Pyykkö, Mol. Phys. 116, 1328, 2018), the last good to 8%. The cores are frozen, so their polarisation is left out. The atoms described are any H, any hydroxyl's O, the nearest metal to any H on metal and, where electrons are trapped, the nearby metal or pair of metals whose spheres gain most s electrons in r²SCAN. Beside an H, those must also match the metals that hold the electrons in our DFT code. If that leaves no O or no metal, the most changed one is added, which is that within 4 Å whose 1s level the defect moves most, up or down. In, Ga and Zn count as bonded to O within 2.65, 2.35 and 2.5 Å, and to H within 2.45, 2.2 and 2.25, and H to O within 1.3. Against PySCF's r²SCAN with all electrons in 11 small molecules, the gradients at In, Ga and Zn were on average 10 to 12% too small with the usual potentials, and 2 to 4% with semicore ones, which free the next s and p shells. With either they were about 4% too small at O, and 3% too large at H. In four cells of amorphous InGaZnO₄, semicore potentials raised In's by 10%, Ga's by 9% and Zn's by 4%. No value here is corrected for that. In five defects' cells with the usual potentials, a cutoff of 600 eV or four k-points moved an element's in r²SCAN by under 1% on average. No larger cell was tried, and no second code has repeated a film. Against seven measured couplings of Zn, Ga and O in crystalline oxides and hydroxides, r²SCAN's median miss was 20%, which misses our bar of 15%, LAK's 20% and HSE06's 18%. r²SCAN's were 20 to 26% too small at three Ga, 43% at the one Zn, and up to 17% too large at three O. With semicore potentials, which we tried afterwards, its median miss was 18%. We found none at In or H, or in a film."], "members": [{"member": "cell 1, site 138, O 134 (GaZn3)", "r²SCAN": 3.0, "LAK": 2.85, "HSE06": 3.12}, {"member": "cell 1, site 139, O 145 (Zn3)", "note": "Its form leaves a lasting rearrangement of the film.", "r²SCAN": 3.96, "LAK": 3.74, "HSE06": 4.05}, {"member": "cell 1, site 88, O 121 (GaZn2)", "r²SCAN": 5.3, "LAK": 5.05, "HSE06": 5.43}, {"member": "cell 2, site 127, O 119 (Ga2Zn)", "r²SCAN": 4.02, "LAK": 3.76, "HSE06": 4.25}, {"member": "cell 2, site 146, O 136 (GaZn3)", "r²SCAN": 1.82, "LAK": 1.73, "HSE06": 1.9}, {"member": "cell 2, site 80, O 77 (InZn2)", "r²SCAN": 5.84, "LAK": 5.43, "HSE06": 6.05}, {"member": "cell 3, site 120, O 111 (GaZn3)", "r²SCAN": 3.83, "LAK": 3.65, "HSE06": 3.93}, {"member": "cell 3, site 127, O 90 (InZn3)", "r²SCAN": 1.89, "LAK": 1.76, "HSE06": 2.01}, {"member": "cell 4, site 108, O 147 (GaZn2)", "note": "Its form leaves a lasting rearrangement of the film.", "r²SCAN": 5.18, "LAK": 4.84, "HSE06": 5.38}, {"member": "cell 4, site 70, O 110 (Ga2Zn)", "r²SCAN": 5.22, "LAK": 4.77, "HSE06": 5.45}, {"member": "cell 4, site 91, O 111 (InGaZn2)", "note": "Its form leaves a lasting rearrangement of the film.", "r²SCAN": 3.34, "LAK": 3.15, "HSE06": 3.53}, {"member": "cell 5, site 100, O 136 (GaZn2)", "r²SCAN": 5.55, "LAK": 5.12, "HSE06": 5.74}, {"member": "cell 5, site 106, O 92 (GaZn3)", "LAK": 4.14, "HSE06": 4.53}, {"member": "cell 5, site 132, O 148 (GaZn3)", "r²SCAN": 1.83, "LAK": 1.78, "HSE06": 1.92}, {"member": "cell 6, site 124, O 114 (Ga2Zn)", "r²SCAN": 4.61, "LAK": 4.24, "HSE06": 4.86}, {"member": "cell 6, site 73, O 105 (GaZn2)", "r²SCAN": 4.18, "LAK": 3.93}, {"member": "cell 6, site 96, O 106 (InGaZn2)", "r²SCAN": 2.15, "LAK": 1.94, "HSE06": 2.28}, {"member": "cell 7, site 102, O 82 (Zn3)", "r²SCAN": 2.67, "LAK": 2.54, "HSE06": 2.74}, {"member": "cell 7, site 73, O 138 (GaZn3)", "r²SCAN": 2.75, "LAK": 2.64, "HSE06": 2.83}, {"member": "cell 7, site 91, O 145 (GaZn2)", "r²SCAN": 4.23, "LAK": 4.08, "HSE06": 4.36}, {"member": "cell 8, site 103, O 77 (Ga2Zn)", "r²SCAN": 5.9, "LAK": 5.47, "HSE06": 6.11}, {"member": "cell 8, site 132, O 97 (InGaZn2)", "note": "Its form leaves a lasting rearrangement of the film.", "r²SCAN": 2.02, "LAK": 1.93, "HSE06": 2.16}, {"member": "cell 8, site 78, O 83 (GaZn3)", "r²SCAN": 3.64, "LAK": 3.43, "HSE06": 3.82}]}, {"quantity": "the size of ⁶⁷Zn's C_Q at a metal with a share of the trapped electrons at charge −1 (with two electrons trapped on metals), in MHz", "methods_and_checks": ["Plane-wave PAW DFT in VASP 6.6.1, with the potentials In_d, Ga_d_GW, Zn, O and H, at 450 eV, in a periodic amorphous cell of about 72 metal atoms, made self-consistent at the one k-point (¼, ¼, ¼). Each run begins with a rough one in PBEsol, which in a charged cell gives a BRMIX warning, as it starts from neutral atoms. Every run is a single point at a structure that r²SCAN relaxed in our DFT code, in a cell that a learned potential had quenched. A defect's structure is a minimum from a search about one site. It needn't be the lowest there, nor its charge the stable one. The cell has one defect for about 100 O, and a uniform background cancels any charge. Its O are matched to the perfect film's by the least movement, which also names any vacant site, and a distance from the defect is from the nearest of that site and its H. r²SCAN and LAK are meta-GGAs, and HSE06 is a screened hybrid. A quadrupole coupling, as NMR sees it, is C_Q = eQV_zz/h, where V_zz is the largest principal value in size of the electric field gradient at the nucleus, with the atoms at rest and no spin. η is that tensor's asymmetry, from 0 to 1, and near 1 the sign of C_Q means little. Q is 2.85783 for ²H, −25.58 for ¹⁷O, 772 for ¹¹⁵In, 107 for ⁷¹Ga and 122 for ⁶⁷Zn, in mb (Pyykkö, Mol. Phys. 116, 1328, 2018), the last good to 8%. The cores are frozen, so their polarisation is left out. The atoms described are any H, any hydroxyl's O, the nearest metal to any H on metal and, where electrons are trapped, the nearby metal or pair of metals whose spheres gain most s electrons in r²SCAN. Beside an H, those must also match the metals that hold the electrons in our DFT code. If that leaves no O or no metal, the most changed one is added, which is that within 4 Å whose 1s level the defect moves most, up or down. In, Ga and Zn count as bonded to O within 2.65, 2.35 and 2.5 Å, and to H within 2.45, 2.2 and 2.25, and H to O within 1.3. Against PySCF's r²SCAN with all electrons in 11 small molecules, the gradients at In, Ga and Zn were on average 10 to 12% too small with the usual potentials, and 2 to 4% with semicore ones, which free the next s and p shells. With either they were about 4% too small at O, and 3% too large at H. In four cells of amorphous InGaZnO₄, semicore potentials raised In's by 10%, Ga's by 9% and Zn's by 4%. No value here is corrected for that. In five defects' cells with the usual potentials, a cutoff of 600 eV or four k-points moved an element's in r²SCAN by under 1% on average. No larger cell was tried, and no second code has repeated a film. Against seven measured couplings of Zn, Ga and O in crystalline oxides and hydroxides, r²SCAN's median miss was 20%, which misses our bar of 15%, LAK's 20% and HSE06's 18%. r²SCAN's were 20 to 26% too small at three Ga, 43% at the one Zn, and up to 17% too large at three O. With semicore potentials, which we tried afterwards, its median miss was 18%. We found none at In or H, or in a film."], "members": [{"member": "cell 1, site 138, Zn 29 (3 O)", "note": "Its form leaves a lasting rearrangement of the film. Its form is of a sort that in HSE06 is almost never as stable as charge +1, except in Ga-rich films with no In.", "r²SCAN": 39.0, "LAK": 39.7, "HSE06": 39.9}, {"member": "cell 1, site 139, Zn 68 (3 O)", "note": "Its form is shallow in r²SCAN, and may ionise in a larger cell. Its form is of a sort that in HSE06 is almost never as stable as charge +1, except in Ga-rich films with no In.", "r²SCAN": 17.9, "LAK": 17.8, "HSE06": 18.0}, {"member": "cell 1, site 88, Zn 44 (2 O)", "note": "Its form is shallow in r²SCAN, and may ionise in a larger cell. Its form lies over another that a wider search found at its site. Its form is of a sort that in HSE06 is almost never as stable as charge +1, except in Ga-rich films with no In.", "r²SCAN": 49.9, "LAK": 50.5, "HSE06": 50.9}, {"member": "cell 2, site 80, from a later search, Zn 37 (3 O)", "note": "Its form is of a sort that in HSE06 is almost never as stable as charge +1, except in Ga-rich films with no In.", "r²SCAN": 38.1, "LAK": 39.4, "HSE06": 39.1}, {"note": "Its form is of a sort that in HSE06 is almost never as stable as charge +1, except in Ga-rich films with no In.", "r²SCAN": 44.8, "LAK": 45.3, "HSE06": 46.0}, {"member": "cell 3, site 120, Zn 60 (3 O)", "note": "Its form is shallow in r²SCAN, and may ionise in a larger cell. Its form is of a sort that in HSE06 is almost never as stable as charge +1, except in Ga-rich films with no In.", "r²SCAN": 8.0, "LAK": 8.7, "HSE06": 9.5}, {"member": "cell 3, site 127, Zn 38 (3 O)", "note": "Its form is shallow in r²SCAN, and may ionise in a larger cell. Its form lies over another that a wider search found at its site. Its form is of a sort that in HSE06 is almost never as stable as charge +1, except in Ga-rich films with no In.", "r²SCAN": 34.7, "LAK": 35.6, "HSE06": 35.8}, {"member": "cell 3, site 127, Zn 53 (3 O)", "note": "Its form is shallow in r²SCAN, and may ionise in a larger cell. Its form lies over another that a wider search found at its site. Its form is of a sort that in HSE06 is almost never as stable as charge +1, except in Ga-rich films with no In.", "r²SCAN": 11.2, "LAK": 12.0, "HSE06": 12.1}, {"member": "cell 4, site 70, Zn 65 (3 O)", "note": "Its form is of a sort that in HSE06 is almost never as stable as charge +1, except in Ga-rich films with no In.", "r²SCAN": 29.0, "LAK": 30.0, "HSE06": 30.2}, {"member": "cell 4, site 70, Zn 68 (3 O)", "note": "Its form is of a sort that in HSE06 is almost never as stable as charge +1, except in Ga-rich films with no In.", "r²SCAN": 24.2, "LAK": 24.2, "HSE06": 25.0}, {"member": "cell 5, site 106, Zn 52 (3 O)", "note": "Its form is shallow in r²SCAN, and may ionise in a larger cell. Its form lies over another that a wider search found at its site. Its form is of a sort that in HSE06 is almost never as stable as charge +1, except in Ga-rich films with no In.", "r²SCAN": 29.9, "LAK": 30.6, "HSE06": 30.9}, {"member": "cell 5, site 132, Zn 48 (3 O)", "note": "Its form is shallow in r²SCAN, and may ionise in a larger cell. Its form lies over another that a wider search found at its site. Its form is of a sort that in HSE06 is almost never as stable as charge +1, except in Ga-rich films with no In.", "r²SCAN": 20.1, "LAK": 20.8, "HSE06": 21.2}, {"member": "cell 5, site 132, Zn 63 (3 O and 1 H)", "note": "Its form is shallow in r²SCAN, and may ionise in a larger cell. Its form lies over another that a wider search found at its site. Its form is of a sort that in HSE06 is almost never as stable as charge +1, except in Ga-rich films with no In.", "r²SCAN": 21.8, "LAK": 22.5, "HSE06": 22.6}, {"member": "cell 6, site 124, Zn 31 (3 O)", "note": "Its form is shallow in r²SCAN, and may ionise in a larger cell. Its form lies over another that a wider search found at its site. Its form is of a sort that in HSE06 is almost never as stable as charge +1, except in Ga-rich films with no In.", "r²SCAN": 19.1, "LAK": 18.8, "HSE06": 18.9}, {"member": "cell 6, site 124, from a later search, Zn 31 (3 O)", "note": "Its form lies over another that a wider search found at its site. Its form is of a sort that in HSE06 is almost never as stable as charge +1, except in Ga-rich films with no In.", "r²SCAN": 23.0, "LAK": 24.3, "HSE06": 24.4}, {"member": "cell 6, site 73, Zn 41 (3 O)", "note": "Its form is shallow in r²SCAN, and may ionise in a larger cell. Its form is of a sort that in HSE06 is almost never as stable as charge +1, except in Ga-rich films with no In.", "r²SCAN": 30.9, "LAK": 31.6, "HSE06": 31.4}, {"member": "cell 7, site 73, Zn 38 (3 O)", "note": "Its form is of a sort that in HSE06 is almost never as stable as charge +1, except in Ga-rich films with no In.", "r²SCAN": 21.3, "LAK": 22.1, "HSE06": 22.3}, {"member": "cell 7, site 73, Zn 66 (3 O)", "note": "Its form is of a sort that in HSE06 is almost never as stable as charge +1, except in Ga-rich films with no In.", "r²SCAN": 21.2, "LAK": 21.8, "HSE06": 22.0}, {"member": "cell 8, site 103, Zn 67 (3 O)", "note": "Its form is shallow in r²SCAN, and may ionise in a larger cell. Its form is of a sort that in HSE06 is almost never as stable as charge +1, except in Ga-rich films with no In.", "r²SCAN": 23.7, "LAK": 24.6, "HSE06": 25.9}, {"member": "cell 8, site 132, Zn 39 (2 O and 1 H)", "note": "Its form lies over another that a wider search found at its site. Its form is of a sort that in HSE06 is almost never as stable as charge +1, except in Ga-rich films with no In.", "r²SCAN": 16.7, "LAK": 16.6, "HSE06": 17.3}, {"member": "cell 8, site 78, from a later search, Zn 58 (3 O)", "note": "Its form is shallow in r²SCAN, and may ionise in a larger cell. Its form lies over another that a wider search found at its site. Its form is of a sort that in HSE06 is almost never as stable as charge +1, except in Ga-rich films with no In.", "r²SCAN": 14.6, "LAK": 15.2, "HSE06": 15.7}], "agreement": {"margin": 0.2, "all methods": {"on_each_member's_sign": {"agree": 21, "disagree": 0}, "on_each_pair's_order": {"agree": 207, "disagree": 1, "too_close_to_tell": 2}}, "LAK against r²SCAN": {"on_each_member's_sign": {"agree": 21, "disagree": 0}, "on_each_pair's_order": {"agree": 207, "disagree": 1, "too_close_to_tell": 2}, "mean_difference": 0.619, "mean_absolute_difference_as_percent_of_the_mean_size": 2.6, "mean_absolute_difference_in_changes_between_members_as_percent_of_their_mean_size": 3.7}, "HSE06 against r²SCAN": {"on_each_member's_sign": {"agree": 21, "disagree": 0}, "on_each_pair's_order": {"agree": 208, "disagree": 1, "too_close_to_tell": 1}, "mean_difference": 0.952, "mean_absolute_difference_as_percent_of_the_mean_size": 3.8, "mean_absolute_difference_in_changes_between_members_as_percent_of_their_mean_size": 4.2}}}, {"quantity": "the size of ⁶⁷Zn's C_Q at the nearest metal to an H on metal at charge −1 (with two electrons trapped on metals), in MHz", "methods_and_checks": ["Plane-wave PAW DFT in VASP 6.6.1, with the potentials In_d, Ga_d_GW, Zn, O and H, at 450 eV, in a periodic amorphous cell of about 72 metal atoms, made self-consistent at the one k-point (¼, ¼, ¼). Each run begins with a rough one in PBEsol, which in a charged cell gives a BRMIX warning, as it starts from neutral atoms. Every run is a single point at a structure that r²SCAN relaxed in our DFT code, in a cell that a learned potential had quenched. A defect's structure is a minimum from a search about one site. It needn't be the lowest there, nor its charge the stable one. The cell has one defect for about 100 O, and a uniform background cancels any charge. Its O are matched to the perfect film's by the least movement, which also names any vacant site, and a distance from the defect is from the nearest of that site and its H. r²SCAN and LAK are meta-GGAs, and HSE06 is a screened hybrid. A quadrupole coupling, as NMR sees it, is C_Q = eQV_zz/h, where V_zz is the largest principal value in size of the electric field gradient at the nucleus, with the atoms at rest and no spin. η is that tensor's asymmetry, from 0 to 1, and near 1 the sign of C_Q means little. Q is 2.85783 for ²H, −25.58 for ¹⁷O, 772 for ¹¹⁵In, 107 for ⁷¹Ga and 122 for ⁶⁷Zn, in mb (Pyykkö, Mol. Phys. 116, 1328, 2018), the last good to 8%. The cores are frozen, so their polarisation is left out. The atoms described are any H, any hydroxyl's O, the nearest metal to any H on metal and, where electrons are trapped, the nearby metal or pair of metals whose spheres gain most s electrons in r²SCAN. Beside an H, those must also match the metals that hold the electrons in our DFT code. If that leaves no O or no metal, the most changed one is added, which is that within 4 Å whose 1s level the defect moves most, up or down. In, Ga and Zn count as bonded to O within 2.65, 2.35 and 2.5 Å, and to H within 2.45, 2.2 and 2.25, and H to O within 1.3. Against PySCF's r²SCAN with all electrons in 11 small molecules, the gradients at In, Ga and Zn were on average 10 to 12% too small with the usual potentials, and 2 to 4% with semicore ones, which free the next s and p shells. With either they were about 4% too small at O, and 3% too large at H. In four cells of amorphous InGaZnO₄, semicore potentials raised In's by 10%, Ga's by 9% and Zn's by 4%. No value here is corrected for that. In five defects' cells with the usual potentials, a cutoff of 600 eV or four k-points moved an element's in r²SCAN by under 1% on average. No larger cell was tried, and no second code has repeated a film. Against seven measured couplings of Zn, Ga and O in crystalline oxides and hydroxides, r²SCAN's median miss was 20%, which misses our bar of 15%, LAK's 20% and HSE06's 18%. r²SCAN's were 20 to 26% too small at three Ga, 43% at the one Zn, and up to 17% too large at three O. With semicore potentials, which we tried afterwards, its median miss was 18%. We found none at In or H, or in a film."], "members": [{"member": "cell 1, site 138, Zn 69 (3 O and 1 H)", "note": "Its form leaves a lasting rearrangement of the film. Its form is of a sort that in HSE06 is almost never as stable as charge +1, except in Ga-rich films with no In.", "r²SCAN": 17.4, "LAK": 17.4, "HSE06": 18.0}, {"member": "cell 1, site 88, Zn 36 (4 O and 1 H)", "note": "Its form is shallow in r²SCAN, and may ionise in a larger cell. Its form lies over another that a wider search found at its site. Its form is of a sort that in HSE06 is almost never as stable as charge +1, except in Ga-rich films with no In.", "r²SCAN": 18.5, "LAK": 18.9}, {"member": "cell 2, site 146, Zn 53 (3 O and 1 H)", "note": "Its form is of a sort that in HSE06 is almost never as stable as charge +1, except in Ga-rich films with no In.", "r²SCAN": 17.8, "LAK": 18.3, "HSE06": 18.3}, {"member": "cell 4, site 108, Zn 37 (3 O and 1 H)", "note": "Its form lies over another that a wider search found at its site. Its form is of a sort that in HSE06 is almost never as stable as charge +1, except in Ga-rich films with no In.", "r²SCAN": 13.8, "LAK": 14.2, "HSE06": 14.1}, {"member": "cell 4, site 91, from a later search, Zn 57 (3 O and 1 H)", "note": "Its form is shallow in r²SCAN, and may ionise in a larger cell. Its form is of a sort that in HSE06 is almost never as stable as charge +1, except in Ga-rich films with no In.", "r²SCAN": 17.9, "LAK": 18.1}, {"member": "cell 5, site 106, from a later search, Zn 28 (3 O and 1 H)", "note": "Its form is of a sort that in HSE06 is almost never as stable as charge +1, except in Ga-rich films with no In.", "r²SCAN": 8.8, "LAK": 8.9, "HSE06": 8.7}, {"member": "cell 5, site 132, from a later search, Zn 63 (3 O and 1 H)", "note": "Its form is shallow in r²SCAN, and may ionise in a larger cell. Its form lies over another that a wider search found at its site. Its form is of a sort that in HSE06 is almost never as stable as charge +1, except in Ga-rich films with no In.", "r²SCAN": 17.3, "LAK": 17.8, "HSE06": 17.8}, {"member": "cell 6, site 124, from a later search, Zn 40 (3 O and 1 H)", "note": "Its form lies over another that a wider search found at its site. Its form is of a sort that in HSE06 is almost never as stable as charge +1, except in Ga-rich films with no In.", "r²SCAN": 33.9, "LAK": 34.6, "HSE06": 34.6}, {"member": "cell 6, site 73, Zn 58 (3 O and 1 H)", "note": "Its form is shallow in r²SCAN, and may ionise in a larger cell. Its form is of a sort that in HSE06 is almost never as stable as charge +1, except in Ga-rich films with no In.", "r²SCAN": 33.5, "LAK": 33.8, "HSE06": 33.7}, {"member": "cell 6, site 96, Zn 60 (3 O and 1 H)", "note": "Its form is shallow in r²SCAN, and may ionise in a larger cell. Its form is of a sort that in HSE06 is almost never as stable as charge +1, except in Ga-rich films with no In.", "r²SCAN": 43.5, "LAK": 44.6, "HSE06": 43.9}, {"member": "cell 7, site 102, Zn 28 (3 O and 1 H)", "note": "Its form lies over another that a wider search found at its site. Its form is of a sort that in HSE06 is almost never as stable as charge +1, except in Ga-rich films with no In.", "r²SCAN": 27.0, "LAK": 27.7, "HSE06": 27.5}, {"member": "cell 7, site 102, from a later search, Zn 28 (3 O and 1 H)", "note": "Its form is of a sort that in HSE06 is almost never as stable as charge +1, except in Ga-rich films with no In.", "r²SCAN": 25.3, "LAK": 26.0, "HSE06": 25.8}, {"member": "cell 7, site 73, Zn 56 (3 O and 1 H)", "note": "Its form is of a sort that in HSE06 is almost never as stable as charge +1, except in Ga-rich films with no In.", "r²SCAN": 12.8, "LAK": 13.2, "HSE06": 13.4}, {"member": "cell 7, site 91, Zn 41 (3 O and 1 H)", "note": "Its form lies over another that a wider search found at its site. Its form is of a sort that in HSE06 is almost never as stable as charge +1, except in Ga-rich films with no In.", "r²SCAN": 10.6, "LAK": 10.7, "HSE06": 11.2}, {"member": "cell 8, site 78, Zn 68 (3 O and 1 H)", "note": "Its form lies over another that a wider search found at its site. Its form is of a sort that in HSE06 is almost never as stable as charge +1, except in Ga-rich films with no In.", "r²SCAN": 17.0, "LAK": 17.2, "HSE06": 17.7}, {"member": "cell 8, site 78, from a later search, Zn 68 (3 O and 1 H)", "note": "Its form is shallow in r²SCAN, and may ionise in a larger cell. Its form lies over another that a wider search found at its site. Its form is of a sort that in HSE06 is almost never as stable as charge +1, except in Ga-rich films with no In.", "r²SCAN": 13.3, "LAK": 13.8, "HSE06": 13.9}]}, {"quantity": "the size of ⁷¹Ga's C_Q at the nearest metal to an H on metal at charge −1 (with two electrons trapped on metals), in MHz", "methods_and_checks": ["Plane-wave PAW DFT in VASP 6.6.1, with the potentials In_d, Ga_d_GW, Zn, O and H, at 450 eV, in a periodic amorphous cell of about 72 metal atoms, made self-consistent at the one k-point (¼, ¼, ¼). Each run begins with a rough one in PBEsol, which in a charged cell gives a BRMIX warning, as it starts from neutral atoms. Every run is a single point at a structure that r²SCAN relaxed in our DFT code, in a cell that a learned potential had quenched. A defect's structure is a minimum from a search about one site. It needn't be the lowest there, nor its charge the stable one. The cell has one defect for about 100 O, and a uniform background cancels any charge. Its O are matched to the perfect film's by the least movement, which also names any vacant site, and a distance from the defect is from the nearest of that site and its H. r²SCAN and LAK are meta-GGAs, and HSE06 is a screened hybrid. A quadrupole coupling, as NMR sees it, is C_Q = eQV_zz/h, where V_zz is the largest principal value in size of the electric field gradient at the nucleus, with the atoms at rest and no spin. η is that tensor's asymmetry, from 0 to 1, and near 1 the sign of C_Q means little. Q is 2.85783 for ²H, −25.58 for ¹⁷O, 772 for ¹¹⁵In, 107 for ⁷¹Ga and 122 for ⁶⁷Zn, in mb (Pyykkö, Mol. Phys. 116, 1328, 2018), the last good to 8%. The cores are frozen, so their polarisation is left out. The atoms described are any H, any hydroxyl's O, the nearest metal to any H on metal and, where electrons are trapped, the nearby metal or pair of metals whose spheres gain most s electrons in r²SCAN. Beside an H, those must also match the metals that hold the electrons in our DFT code. If that leaves no O or no metal, the most changed one is added, which is that within 4 Å whose 1s level the defect moves most, up or down. In, Ga and Zn count as bonded to O within 2.65, 2.35 and 2.5 Å, and to H within 2.45, 2.2 and 2.25, and H to O within 1.3. Against PySCF's r²SCAN with all electrons in 11 small molecules, the gradients at In, Ga and Zn were on average 10 to 12% too small with the usual potentials, and 2 to 4% with semicore ones, which free the next s and p shells. With either they were about 4% too small at O, and 3% too large at H. In four cells of amorphous InGaZnO₄, semicore potentials raised In's by 10%, Ga's by 9% and Zn's by 4%. No value here is corrected for that. In five defects' cells with the usual potentials, a cutoff of 600 eV or four k-points moved an element's in r²SCAN by under 1% on average. No larger cell was tried, and no second code has repeated a film. Against seven measured couplings of Zn, Ga and O in crystalline oxides and hydroxides, r²SCAN's median miss was 20%, which misses our bar of 15%, LAK's 20% and HSE06's 18%. r²SCAN's were 20 to 26% too small at three Ga, 43% at the one Zn, and up to 17% too large at three O. With semicore potentials, which we tried afterwards, its median miss was 18%. We found none at In or H, or in a film."], "members": [{"member": "cell 1, site 139, Ga 9 (3 O and 1 H)", "note": "Its form is shallow in r²SCAN, and may ionise in a larger cell. Its form is of a sort that in HSE06 is almost never as stable as charge +1, except in Ga-rich films with no In.", "r²SCAN": 28.3, "LAK": 27.8, "HSE06": 28.9}, {"member": "cell 2, site 127, Ga 27 (3 O and 1 H)", "note": "Its form lies over another that a wider search found at its site. Its form is of a sort that in HSE06 is almost never as stable as charge +1, except in Ga-rich films with no In.", "r²SCAN": 27.5, "LAK": 27.5, "HSE06": 28.9}, {"member": "cell 2, site 80, Ga 7 (3 O and 1 H)", "note": "Its form is shallow in r²SCAN, and may ionise in a larger cell. Its form lies over another that a wider search found at its site. Its form is of a sort that in HSE06 is almost never as stable as charge +1, except in Ga-rich films with no In.", "r²SCAN": 23.7, "LAK": 23.7, "HSE06": 24.5}, {"note": "Its form is of a sort that in HSE06 is almost never as stable as charge +1, except in Ga-rich films with no In.", "r²SCAN": 23.9, "LAK": 23.7, "HSE06": 24.6}, {"member": "cell 3, site 120, Ga 8 (3 O and 1 H)", "note": "Its form is shallow in r²SCAN, and may ionise in a larger cell. Its form is of a sort that in HSE06 is almost never as stable as charge +1, except in Ga-rich films with no In.", "r²SCAN": 19.6, "LAK": 19.5, "HSE06": 20.2}, {"member": "cell 4, site 70, Ga 22 (3 O and 1 H)", "note": "Its form is of a sort that in HSE06 is almost never as stable as charge +1, except in Ga-rich films with no In.", "r²SCAN": 17.9, "LAK": 18.0, "HSE06": 18.3}, {"member": "cell 5, site 100, Ga 27 (4 O and 1 H)", "note": "Its form is of a sort that in HSE06 is almost never as stable as charge +1, except in Ga-rich films with no In.", "r²SCAN": 22.6, "LAK": 22.9, "HSE06": 23.5}, {"member": "cell 5, site 106, Ga 24 (3 O and 1 H)", "note": "Its form is shallow in r²SCAN, and may ionise in a larger cell. Its form lies over another that a wider search found at its site. Its form is of a sort that in HSE06 is almost never as stable as charge +1, except in Ga-rich films with no In.", "r²SCAN": 10.7, "LAK": 10.7, "HSE06": 11.0}, {"member": "cell 5, site 132, Ga 26 (4 O and 1 H)", "note": "Its form is shallow in r²SCAN, and may ionise in a larger cell. Its form lies over another that a wider search found at its site. Its form is of a sort that in HSE06 is almost never as stable as charge +1, except in Ga-rich films with no In.", "r²SCAN": 11.9, "LAK": 12.0, "HSE06": 12.3}, {"member": "cell 6, site 124, Ga 7 (3 O and 1 H)", "note": "Its form is shallow in r²SCAN, and may ionise in a larger cell. Its form lies over another that a wider search found at its site. Its form is of a sort that in HSE06 is almost never as stable as charge +1, except in Ga-rich films with no In.", "r²SCAN": 15.7, "LAK": 16.1, "HSE06": 16.2}, {"member": "cell 8, site 103, Ga 19 (3 O and 1 H)", "note": "Its form is shallow in r²SCAN, and may ionise in a larger cell. Its form is of a sort that in HSE06 is almost never as stable as charge +1, except in Ga-rich films with no In.", "r²SCAN": 29.1, "LAK": 29.2, "HSE06": 30.0}], "agreement": {"margin": 0.2, "all methods": {"on_each_member's_sign": {"agree": 11, "disagree": 0}, "on_each_pair's_order": {"agree": 53, "disagree": 0, "too_close_to_tell": 2}}, "LAK against r²SCAN": {"on_each_member's_sign": {"agree": 11, "disagree": 0}, "on_each_pair's_order": {"agree": 54, "disagree": 0, "too_close_to_tell": 1}, "mean_difference": 0.0182, "mean_absolute_difference_as_percent_of_the_mean_size": 0.8, "mean_absolute_difference_in_changes_between_members_as_percent_of_their_mean_size": 3.5}, "HSE06 against r²SCAN": {"on_each_member's_sign": {"agree": 11, "disagree": 0}, "on_each_pair's_order": {"agree": 53, "disagree": 0, "too_close_to_tell": 2}, "mean_difference": 0.682, "mean_absolute_difference_as_percent_of_the_mean_size": 3.2, "mean_absolute_difference_in_changes_between_members_as_percent_of_their_mean_size": 4.6}}}, {"quantity": "the size of ¹¹⁵In's C_Q at a metal with a share of the trapped electrons at charge −1 (with two electrons trapped on metals), in MHz", "methods_and_checks": ["Plane-wave PAW DFT in VASP 6.6.1, with the potentials In_d, Ga_d_GW, Zn, O and H, at 450 eV, in a periodic amorphous cell of about 72 metal atoms, made self-consistent at the one k-point (¼, ¼, ¼). Each run begins with a rough one in PBEsol, which in a charged cell gives a BRMIX warning, as it starts from neutral atoms. Every run is a single point at a structure that r²SCAN relaxed in our DFT code, in a cell that a learned potential had quenched. A defect's structure is a minimum from a search about one site. It needn't be the lowest there, nor its charge the stable one. The cell has one defect for about 100 O, and a uniform background cancels any charge. Its O are matched to the perfect film's by the least movement, which also names any vacant site, and a distance from the defect is from the nearest of that site and its H. r²SCAN and LAK are meta-GGAs, and HSE06 is a screened hybrid. A quadrupole coupling, as NMR sees it, is C_Q = eQV_zz/h, where V_zz is the largest principal value in size of the electric field gradient at the nucleus, with the atoms at rest and no spin. η is that tensor's asymmetry, from 0 to 1, and near 1 the sign of C_Q means little. Q is 2.85783 for ²H, −25.58 for ¹⁷O, 772 for ¹¹⁵In, 107 for ⁷¹Ga and 122 for ⁶⁷Zn, in mb (Pyykkö, Mol. Phys. 116, 1328, 2018), the last good to 8%. The cores are frozen, so their polarisation is left out. The atoms described are any H, any hydroxyl's O, the nearest metal to any H on metal and, where electrons are trapped, the nearby metal or pair of metals whose spheres gain most s electrons in r²SCAN. Beside an H, those must also match the metals that hold the electrons in our DFT code. If that leaves no O or no metal, the most changed one is added, which is that within 4 Å whose 1s level the defect moves most, up or down. In, Ga and Zn count as bonded to O within 2.65, 2.35 and 2.5 Å, and to H within 2.45, 2.2 and 2.25, and H to O within 1.3. Against PySCF's r²SCAN with all electrons in 11 small molecules, the gradients at In, Ga and Zn were on average 10 to 12% too small with the usual potentials, and 2 to 4% with semicore ones, which free the next s and p shells. With either they were about 4% too small at O, and 3% too large at H. In four cells of amorphous InGaZnO₄, semicore potentials raised In's by 10%, Ga's by 9% and Zn's by 4%. No value here is corrected for that. In five defects' cells with the usual potentials, a cutoff of 600 eV or four k-points moved an element's in r²SCAN by under 1% on average. No larger cell was tried, and no second code has repeated a film. Against seven measured couplings of Zn, Ga and O in crystalline oxides and hydroxides, r²SCAN's median miss was 20%, which misses our bar of 15%, LAK's 20% and HSE06's 18%. r²SCAN's were 20 to 26% too small at three Ga, 43% at the one Zn, and up to 17% too large at three O. With semicore potentials, which we tried afterwards, its median miss was 18%. We found none at In or H, or in a film."], "members": [{"member": "cell 1, site 139, In 2 (4 O)", "note": "Its form is shallow in r²SCAN, and may ionise in a larger cell. Its form is of a sort that in HSE06 is almost never as stable as charge +1, except in Ga-rich films with no In.", "r²SCAN": 227.0, "LAK": 237.0, "HSE06": 245.0}, {"member": "cell 2, site 80, In 2 (4 O)", "note": "Its form is shallow in r²SCAN, and may ionise in a larger cell. Its form lies over another that a wider search found at its site. Its form is of a sort that in HSE06 is almost never as stable as charge +1, except in Ga-rich films with no In.", "r²SCAN": 268.0, "LAK": 275.0, "HSE06": 285.0}, {"member": "cell 4, site 91, In 2 (4 O)", "note": "Its form leaves a lasting rearrangement of the film. Its form lies over another that a wider search found at its site. Its form is of a sort that in HSE06 is almost never as stable as charge +1, except in Ga-rich films with no In. Its form relaxes to another structure in HSE06.", "r²SCAN": 159.0, "LAK": 157.0, "HSE06": 166.0}, {"member": "cell 4, site 91, from a later search, In 3 (3 O and 1 H)", "note": "Its form is shallow in r²SCAN, and may ionise in a larger cell. Its form is of a sort that in HSE06 is almost never as stable as charge +1, except in Ga-rich films with no In.", "r²SCAN": 329.0, "LAK": 344.0, "HSE06": 355.0}, {"member": "cell 5, site 132, from a later search, In 6 (4 O)", "note": "Its form is shallow in r²SCAN, and may ionise in a larger cell. Its form lies over another that a wider search found at its site. Its form is of a sort that in HSE06 is almost never as stable as charge +1, except in Ga-rich films with no In.", "r²SCAN": 366.0, "LAK": 370.0, "HSE06": 389.0}, {"member": "cell 6, site 124, In 0 (4 O)", "note": "Its form is shallow in r²SCAN, and may ionise in a larger cell. Its form lies over another that a wider search found at its site. Its form is of a sort that in HSE06 is almost never as stable as charge +1, except in Ga-rich films with no In.", "r²SCAN": 342.0, "LAK": 358.0, "HSE06": 370.0}, {"member": "cell 6, site 96, In 6 (4 O)", "note": "Its form is shallow in r²SCAN, and may ionise in a larger cell. Its form is of a sort that in HSE06 is almost never as stable as charge +1, except in Ga-rich films with no In.", "r²SCAN": 193.0, "LAK": 200.0, "HSE06": 207.0}, {"member": "cell 7, site 91, In 6 (4 O)", "note": "Its form lies over another that a wider search found at its site. Its form is of a sort that in HSE06 is almost never as stable as charge +1, except in Ga-rich films with no In.", "r²SCAN": 300.0, "LAK": 311.0, "HSE06": 319.0}], "agreement": {"margin": 2.0, "all methods": {"on_each_member's_sign": {"agree": 8, "disagree": 0}, "on_each_pair's_order": {"agree": 28, "disagree": 0}}, "LAK against r²SCAN": {"on_each_member's_sign": {"agree": 8, "disagree": 0}, "on_each_pair's_order": {"agree": 28, "disagree": 0}, "mean_difference": 8.5, "mean_absolute_difference_as_percent_of_the_mean_size": 3.3, "mean_absolute_difference_in_changes_between_members_as_percent_of_their_mean_size": 7.7}, "HSE06 against r²SCAN": {"on_each_member's_sign": {"agree": 8, "disagree": 0}, "on_each_pair's_order": {"agree": 28, "disagree": 0}, "mean_absolute_difference_as_percent_of_the_mean_size": 7.0, "mean_absolute_difference_in_changes_between_members_as_percent_of_their_mean_size": 8.9}}}, {"quantity": "the size of ⁷¹Ga's C_Q at a metal with a share of the trapped electrons at charge −1 (with two electrons trapped on metals), in MHz", "methods_and_checks": ["Plane-wave PAW DFT in VASP 6.6.1, with the potentials In_d, Ga_d_GW, Zn, O and H, at 450 eV, in a periodic amorphous cell of about 72 metal atoms, made self-consistent at the one k-point (¼, ¼, ¼). Each run begins with a rough one in PBEsol, which in a charged cell gives a BRMIX warning, as it starts from neutral atoms. Every run is a single point at a structure that r²SCAN relaxed in our DFT code, in a cell that a learned potential had quenched. A defect's structure is a minimum from a search about one site. It needn't be the lowest there, nor its charge the stable one. The cell has one defect for about 100 O, and a uniform background cancels any charge. Its O are matched to the perfect film's by the least movement, which also names any vacant site, and a distance from the defect is from the nearest of that site and its H. r²SCAN and LAK are meta-GGAs, and HSE06 is a screened hybrid. A quadrupole coupling, as NMR sees it, is C_Q = eQV_zz/h, where V_zz is the largest principal value in size of the electric field gradient at the nucleus, with the atoms at rest and no spin. η is that tensor's asymmetry, from 0 to 1, and near 1 the sign of C_Q means little. Q is 2.85783 for ²H, −25.58 for ¹⁷O, 772 for ¹¹⁵In, 107 for ⁷¹Ga and 122 for ⁶⁷Zn, in mb (Pyykkö, Mol. Phys. 116, 1328, 2018), the last good to 8%. The cores are frozen, so their polarisation is left out. The atoms described are any H, any hydroxyl's O, the nearest metal to any H on metal and, where electrons are trapped, the nearby metal or pair of metals whose spheres gain most s electrons in r²SCAN. Beside an H, those must also match the metals that hold the electrons in our DFT code. If that leaves no O or no metal, the most changed one is added, which is that within 4 Å whose 1s level the defect moves most, up or down. In, Ga and Zn count as bonded to O within 2.65, 2.35 and 2.5 Å, and to H within 2.45, 2.2 and 2.25, and H to O within 1.3. Against PySCF's r²SCAN with all electrons in 11 small molecules, the gradients at In, Ga and Zn were on average 10 to 12% too small with the usual potentials, and 2 to 4% with semicore ones, which free the next s and p shells. With either they were about 4% too small at O, and 3% too large at H. In four cells of amorphous InGaZnO₄, semicore potentials raised In's by 10%, Ga's by 9% and Zn's by 4%. No value here is corrected for that. In five defects' cells with the usual potentials, a cutoff of 600 eV or four k-points moved an element's in r²SCAN by under 1% on average. No larger cell was tried, and no second code has repeated a film. Against seven measured couplings of Zn, Ga and O in crystalline oxides and hydroxides, r²SCAN's median miss was 20%, which misses our bar of 15%, LAK's 20% and HSE06's 18%. r²SCAN's were 20 to 26% too small at three Ga, 43% at the one Zn, and up to 17% too large at three O. With semicore potentials, which we tried afterwards, its median miss was 18%. We found none at In or H, or in a film."], "members": [{"member": "cell 1, site 88, Ga 26 (3 O and 1 H)", "note": "Its form is shallow in r²SCAN, and may ionise in a larger cell. Its form lies over another that a wider search found at its site. Its form is of a sort that in HSE06 is almost never as stable as charge +1, except in Ga-rich films with no In.", "LAK": 20.0, "HSE06": 20.5}, {"member": "cell 2, site 127, Ga 22 (3 O)", "note": "Its form lies over another that a wider search found at its site. Its form is of a sort that in HSE06 is almost never as stable as charge +1, except in Ga-rich films with no In.", "r²SCAN": 22.6, "LAK": 24.3, "HSE06": 23.8}, {"member": "cell 2, site 127, Ga 23 (3 O)", "note": "Its form lies over another that a wider search found at its site. Its form is of a sort that in HSE06 is almost never as stable as charge +1, except in Ga-rich films with no In.", "r²SCAN": 17.3, "LAK": 18.1, "HSE06": 18.1}, {"member": "cell 2, site 146, Ga 8 (3 O)", "note": "Its form is of a sort that in HSE06 is almost never as stable as charge +1, except in Ga-rich films with no In.", "r²SCAN": 22.8, "LAK": 24.3, "HSE06": 23.9}, {"member": "cell 2, site 80, from a later search, Ga 7 (3 O)", "note": "Its form is of a sort that in HSE06 is almost never as stable as charge +1, except in Ga-rich films with no In.", "r²SCAN": 20.8, "LAK": 22.1, "HSE06": 21.9}, {"member": "cell 4, site 108, Ga 12 (3 O)", "note": "Its form lies over another that a wider search found at its site. Its form is of a sort that in HSE06 is almost never as stable as charge +1, except in Ga-rich films with no In.", "r²SCAN": 30.1, "LAK": 31.1, "HSE06": 31.2}, {"member": "cell 4, site 108, Ga 20 (3 O)", "note": "Its form lies over another that a wider search found at its site. Its form is of a sort that in HSE06 is almost never as stable as charge +1, except in Ga-rich films with no In.", "r²SCAN": 20.6, "LAK": 22.0, "HSE06": 21.8}, {"member": "cell 4, site 91, Ga 26 (3 O)", "note": "Its form leaves a lasting rearrangement of the film. Its form lies over another that a wider search found at its site. Its form is of a sort that in HSE06 is almost never as stable as charge +1, except in Ga-rich films with no In. Its form relaxes to another structure in HSE06.", "r²SCAN": 20.7, "LAK": 22.4, "HSE06": 21.8}, {"member": "cell 4, site 91, from a later search, Ga 26 (4 O)", "note": "Its form is shallow in r²SCAN, and may ionise in a larger cell. Its form is of a sort that in HSE06 is almost never as stable as charge +1, except in Ga-rich films with no In.", "r²SCAN": 11.7, "LAK": 11.8, "HSE06": 12.1}, {"member": "cell 5, site 100, Ga 10 (3 O)", "note": "Its form is of a sort that in HSE06 is almost never as stable as charge +1, except in Ga-rich films with no In.", "r²SCAN": 27.2, "LAK": 28.5, "HSE06": 28.5}, {"member": "cell 5, site 100, Ga 21 (3 O)", "note": "Its form is of a sort that in HSE06 is almost never as stable as charge +1, except in Ga-rich films with no In.", "r²SCAN": 19.6, "LAK": 20.9, "HSE06": 20.4}, {"member": "cell 5, site 106, Ga 11 (3 O)", "note": "Its form is shallow in r²SCAN, and may ionise in a larger cell. Its form lies over another that a wider search found at its site. Its form is of a sort that in HSE06 is almost never as stable as charge +1, except in Ga-rich films with no In.", "r²SCAN": 18.6, "LAK": 20.3, "HSE06": 20.6}, {"member": "cell 5, site 106, from a later search, Ga 24 (3 O)", "note": "Its form is of a sort that in HSE06 is almost never as stable as charge +1, except in Ga-rich films with no In.", "r²SCAN": 20.5, "LAK": 21.9, "HSE06": 21.5}, {"member": "cell 5, site 132, from a later search, Ga 26 (4 O)", "note": "Its form is shallow in r²SCAN, and may ionise in a larger cell. Its form lies over another that a wider search found at its site. Its form is of a sort that in HSE06 is almost never as stable as charge +1, except in Ga-rich films with no In.", "r²SCAN": 11.1, "LAK": 12.4, "HSE06": 11.5}, {"member": "cell 6, site 124, from a later search, Ga 7 (3 O)", "note": "Its form lies over another that a wider search found at its site. Its form is of a sort that in HSE06 is almost never as stable as charge +1, except in Ga-rich films with no In.", "r²SCAN": 25.4, "LAK": 27.2, "HSE06": 26.5}, {"member": "cell 6, site 73, Ga 16 (3 O)", "note": "Its form is shallow in r²SCAN, and may ionise in a larger cell. Its form is of a sort that in HSE06 is almost never as stable as charge +1, except in Ga-rich films with no In.", "r²SCAN": 21.3, "LAK": 22.9, "HSE06": 23.0}, {"member": "cell 7, site 102, Ga 24 (3 O)", "note": "Its form lies over another that a wider search found at its site. Its form is of a sort that in HSE06 is almost never as stable as charge +1, except in Ga-rich films with no In.", "r²SCAN": 15.4, "LAK": 15.6, "HSE06": 15.7}, {"member": "cell 7, site 102, from a later search, Ga 24 (3 O)", "note": "Its form is of a sort that in HSE06 is almost never as stable as charge +1, except in Ga-rich films with no In.", "r²SCAN": 15.3, "LAK": 15.6, "HSE06": 15.7}, {"member": "cell 8, site 103, Ga 16 (3 O)", "note": "Its form is shallow in r²SCAN, and may ionise in a larger cell. Its form is of a sort that in HSE06 is almost never as stable as charge +1, except in Ga-rich films with no In.", "r²SCAN": 11.2, "LAK": 12.0, "HSE06": 12.3}, {"member": "cell 8, site 132, Ga 14 (3 O)", "note": "Its form lies over another that a wider search found at its site. Its form is of a sort that in HSE06 is almost never as stable as charge +1, except in Ga-rich films with no In.", "r²SCAN": 7.5, "LAK": 9.0, "HSE06": 8.3}, {"member": "cell 8, site 78, Ga 13 (3 O)", "note": "Its form lies over another that a wider search found at its site. Its form is of a sort that in HSE06 is almost never as stable as charge +1, except in Ga-rich films with no In.", "r²SCAN": 30.0, "LAK": 30.7, "HSE06": 30.8}, {"member": "cell 8, site 78, Ga 20 (3 O)", "note": "Its form lies over another that a wider search found at its site. Its form is of a sort that in HSE06 is almost never as stable as charge +1, except in Ga-rich films with no In.", "r²SCAN": 22.3, "LAK": 22.9, "HSE06": 23.2}, {"member": "cell 8, site 78, from a later search, Ga 13 (3 O)", "note": "Its form is shallow in r²SCAN, and may ionise in a larger cell. Its form lies over another that a wider search found at its site. Its form is of a sort that in HSE06 is almost never as stable as charge +1, except in Ga-rich films with no In.", "r²SCAN": 23.0, "LAK": 24.7, "HSE06": 24.6}]}, {"quantity": "the size of ⁶⁷Zn's C_Q at the nearest metal to an H on metal at charge +1, in MHz", "methods_and_checks": ["Plane-wave PAW DFT in VASP 6.6.1, with the potentials In_d, Ga_d_GW, Zn, O and H, at 450 eV, in a periodic amorphous cell of about 72 metal atoms, made self-consistent at the one k-point (¼, ¼, ¼). Each run begins with a rough one in PBEsol, which in a charged cell gives a BRMIX warning, as it starts from neutral atoms. Every run is a single point at a structure that r²SCAN relaxed in our DFT code, in a cell that a learned potential had quenched. A defect's structure is a minimum from a search about one site. It needn't be the lowest there, nor its charge the stable one. The cell has one defect for about 100 O, and a uniform background cancels any charge. Its O are matched to the perfect film's by the least movement, which also names any vacant site, and a distance from the defect is from the nearest of that site and its H. r²SCAN and LAK are meta-GGAs, and HSE06 is a screened hybrid. A quadrupole coupling, as NMR sees it, is C_Q = eQV_zz/h, where V_zz is the largest principal value in size of the electric field gradient at the nucleus, with the atoms at rest and no spin. η is that tensor's asymmetry, from 0 to 1, and near 1 the sign of C_Q means little. Q is 2.85783 for ²H, −25.58 for ¹⁷O, 772 for ¹¹⁵In, 107 for ⁷¹Ga and 122 for ⁶⁷Zn, in mb (Pyykkö, Mol. Phys. 116, 1328, 2018), the last good to 8%. The cores are frozen, so their polarisation is left out. The atoms described are any H, any hydroxyl's O, the nearest metal to any H on metal and, where electrons are trapped, the nearby metal or pair of metals whose spheres gain most s electrons in r²SCAN. Beside an H, those must also match the metals that hold the electrons in our DFT code. If that leaves no O or no metal, the most changed one is added, which is that within 4 Å whose 1s level the defect moves most, up or down. In, Ga and Zn count as bonded to O within 2.65, 2.35 and 2.5 Å, and to H within 2.45, 2.2 and 2.25, and H to O within 1.3. Against PySCF's r²SCAN with all electrons in 11 small molecules, the gradients at In, Ga and Zn were on average 10 to 12% too small with the usual potentials, and 2 to 4% with semicore ones, which free the next s and p shells. With either they were about 4% too small at O, and 3% too large at H. In four cells of amorphous InGaZnO₄, semicore potentials raised In's by 10%, Ga's by 9% and Zn's by 4%. No value here is corrected for that. In five defects' cells with the usual potentials, a cutoff of 600 eV or four k-points moved an element's in r²SCAN by under 1% on average. No larger cell was tried, and no second code has repeated a film. Against seven measured couplings of Zn, Ga and O in crystalline oxides and hydroxides, r²SCAN's median miss was 20%, which misses our bar of 15%, LAK's 20% and HSE06's 18%. r²SCAN's were 20 to 26% too small at three Ga, 43% at the one Zn, and up to 17% too large at three O. With semicore potentials, which we tried afterwards, its median miss was 18%. We found none at In or H, or in a film."], "members": [{"member": "cell 2, site 127, Zn 38 (3 O and 1 H)", "r²SCAN": 18.2, "LAK": 18.6, "HSE06": 18.9}, {"member": "cell 3, site 127, Zn 65 (3 O and 1 H)", "r²SCAN": 21.4, "LAK": 21.5, "HSE06": 21.8}, {"member": "cell 5, site 100, Zn 32 (3 O and 1 H)", "r²SCAN": 34.8, "LAK": 35.2, "HSE06": 35.6}, {"member": "cell 5, site 132, Zn 63 (3 O and 1 H)", "r²SCAN": 17.8, "LAK": 18.1}, {"member": "cell 7, site 102, Zn 49 (2 O and 1 H)", "r²SCAN": 58.2, "LAK": 58.9, "HSE06": 59.3}, {"member": "cell 7, site 73, Zn 38 (3 O and 1 H)", "r²SCAN": 17.6, "LAK": 17.9}, {"member": "cell 7, site 91, Zn 63 (3 O and 1 H)", "r²SCAN": 13.2, "LAK": 13.6, "HSE06": 14.3}, {"member": "cell 8, site 132, Zn 29 (3 O and 1 H)", "note": "Its form leaves a lasting rearrangement of the film.", "r²SCAN": 23.1, "LAK": 23.5, "HSE06": 23.5}]}, {"quantity": "the size of ¹¹⁵In's C_Q at the nearest metal to an H on metal at charge −1 (with two electrons trapped on metals), in MHz", "methods_and_checks": ["Plane-wave PAW DFT in VASP 6.6.1, with the potentials In_d, Ga_d_GW, Zn, O and H, at 450 eV, in a periodic amorphous cell of about 72 metal atoms, made self-consistent at the one k-point (¼, ¼, ¼). Each run begins with a rough one in PBEsol, which in a charged cell gives a BRMIX warning, as it starts from neutral atoms. Every run is a single point at a structure that r²SCAN relaxed in our DFT code, in a cell that a learned potential had quenched. A defect's structure is a minimum from a search about one site. It needn't be the lowest there, nor its charge the stable one. The cell has one defect for about 100 O, and a uniform background cancels any charge. Its O are matched to the perfect film's by the least movement, which also names any vacant site, and a distance from the defect is from the nearest of that site and its H. r²SCAN and LAK are meta-GGAs, and HSE06 is a screened hybrid. A quadrupole coupling, as NMR sees it, is C_Q = eQV_zz/h, where V_zz is the largest principal value in size of the electric field gradient at the nucleus, with the atoms at rest and no spin. η is that tensor's asymmetry, from 0 to 1, and near 1 the sign of C_Q means little. Q is 2.85783 for ²H, −25.58 for ¹⁷O, 772 for ¹¹⁵In, 107 for ⁷¹Ga and 122 for ⁶⁷Zn, in mb (Pyykkö, Mol. Phys. 116, 1328, 2018), the last good to 8%. The cores are frozen, so their polarisation is left out. The atoms described are any H, any hydroxyl's O, the nearest metal to any H on metal and, where electrons are trapped, the nearby metal or pair of metals whose spheres gain most s electrons in r²SCAN. Beside an H, those must also match the metals that hold the electrons in our DFT code. If that leaves no O or no metal, the most changed one is added, which is that within 4 Å whose 1s level the defect moves most, up or down. In, Ga and Zn count as bonded to O within 2.65, 2.35 and 2.5 Å, and to H within 2.45, 2.2 and 2.25, and H to O within 1.3. Against PySCF's r²SCAN with all electrons in 11 small molecules, the gradients at In, Ga and Zn were on average 10 to 12% too small with the usual potentials, and 2 to 4% with semicore ones, which free the next s and p shells. With either they were about 4% too small at O, and 3% too large at H. In four cells of amorphous InGaZnO₄, semicore potentials raised In's by 10%, Ga's by 9% and Zn's by 4%. No value here is corrected for that. In five defects' cells with the usual potentials, a cutoff of 600 eV or four k-points moved an element's in r²SCAN by under 1% on average. No larger cell was tried, and no second code has repeated a film. Against seven measured couplings of Zn, Ga and O in crystalline oxides and hydroxides, r²SCAN's median miss was 20%, which misses our bar of 15%, LAK's 20% and HSE06's 18%. r²SCAN's were 20 to 26% too small at three Ga, 43% at the one Zn, and up to 17% too large at three O. With semicore potentials, which we tried afterwards, its median miss was 18%. We found none at In or H, or in a film."], "members": [{"member": "cell 2, site 80, from a later search, In 2 (4 O and 1 H)", "note": "Its form is of a sort that in HSE06 is almost never as stable as charge +1, except in Ga-rich films with no In.", "r²SCAN": 350.0, "LAK": 348.0, "HSE06": 365.0}, {"member": "cell 3, site 127, In 2 (4 O and 1 H)", "note": "Its form is shallow in r²SCAN, and may ionise in a larger cell. Its form lies over another that a wider search found at its site. Its form is of a sort that in HSE06 is almost never as stable as charge +1, except in Ga-rich films with no In.", "r²SCAN": 537.0, "LAK": 533.0, "HSE06": 564.0}, {"member": "cell 4, site 91, In 3 (4 O and 1 H)", "note": "Its form leaves a lasting rearrangement of the film. Its form lies over another that a wider search found at its site. Its form is of a sort that in HSE06 is almost never as stable as charge +1, except in Ga-rich films with no In. Its form relaxes to another structure in HSE06.", "r²SCAN": 414.0, "LAK": 412.0, "HSE06": 435.0}], "agreement": {"margin": 2.0, "all methods": {"on_each_member's_sign": {"agree": 3, "disagree": 0}, "on_each_pair's_order": {"agree": 3, "disagree": 0}}, "LAK against r²SCAN": {"on_each_member's_sign": {"agree": 3, "disagree": 0}, "on_each_pair's_order": {"agree": 3, "disagree": 0}, "mean_difference": -2.67, "mean_absolute_difference_as_percent_of_the_mean_size": 0.6, "mean_absolute_difference_in_changes_between_members_as_percent_of_their_mean_size": 1.1}, "HSE06 against r²SCAN": {"on_each_member's_sign": {"agree": 3, "disagree": 0}, "on_each_pair's_order": {"agree": 3, "disagree": 0}, "mean_difference": 21.0, "mean_absolute_difference_as_percent_of_the_mean_size": 4.8, "mean_absolute_difference_in_changes_between_members_as_percent_of_their_mean_size": 6.4}}}, {"quantity": "the size of ¹¹⁵In's C_Q at the nearest metal to an H on metal at charge +1, in MHz", "methods_and_checks": ["Plane-wave PAW DFT in VASP 6.6.1, with the potentials In_d, Ga_d_GW, Zn, O and H, at 450 eV, in a periodic amorphous cell of about 72 metal atoms, made self-consistent at the one k-point (¼, ¼, ¼). Each run begins with a rough one in PBEsol, which in a charged cell gives a BRMIX warning, as it starts from neutral atoms. Every run is a single point at a structure that r²SCAN relaxed in our DFT code, in a cell that a learned potential had quenched. A defect's structure is a minimum from a search about one site. It needn't be the lowest there, nor its charge the stable one. The cell has one defect for about 100 O, and a uniform background cancels any charge. Its O are matched to the perfect film's by the least movement, which also names any vacant site, and a distance from the defect is from the nearest of that site and its H. r²SCAN and LAK are meta-GGAs, and HSE06 is a screened hybrid. A quadrupole coupling, as NMR sees it, is C_Q = eQV_zz/h, where V_zz is the largest principal value in size of the electric field gradient at the nucleus, with the atoms at rest and no spin. η is that tensor's asymmetry, from 0 to 1, and near 1 the sign of C_Q means little. Q is 2.85783 for ²H, −25.58 for ¹⁷O, 772 for ¹¹⁵In, 107 for ⁷¹Ga and 122 for ⁶⁷Zn, in mb (Pyykkö, Mol. Phys. 116, 1328, 2018), the last good to 8%. The cores are frozen, so their polarisation is left out. The atoms described are any H, any hydroxyl's O, the nearest metal to any H on metal and, where electrons are trapped, the nearby metal or pair of metals whose spheres gain most s electrons in r²SCAN. Beside an H, those must also match the metals that hold the electrons in our DFT code. If that leaves no O or no metal, the most changed one is added, which is that within 4 Å whose 1s level the defect moves most, up or down. In, Ga and Zn count as bonded to O within 2.65, 2.35 and 2.5 Å, and to H within 2.45, 2.2 and 2.25, and H to O within 1.3. Against PySCF's r²SCAN with all electrons in 11 small molecules, the gradients at In, Ga and Zn were on average 10 to 12% too small with the usual potentials, and 2 to 4% with semicore ones, which free the next s and p shells. With either they were about 4% too small at O, and 3% too large at H. In four cells of amorphous InGaZnO₄, semicore potentials raised In's by 10%, Ga's by 9% and Zn's by 4%. No value here is corrected for that. In five defects' cells with the usual potentials, a cutoff of 600 eV or four k-points moved an element's in r²SCAN by under 1% on average. No larger cell was tried, and no second code has repeated a film. Against seven measured couplings of Zn, Ga and O in crystalline oxides and hydroxides, r²SCAN's median miss was 20%, which misses our bar of 15%, LAK's 20% and HSE06's 18%. r²SCAN's were 20 to 26% too small at three Ga, 43% at the one Zn, and up to 17% too large at three O. With semicore potentials, which we tried afterwards, its median miss was 18%. We found none at In or H, or in a film."], "members": [{"member": "cell 4, site 91, In 3 (5 O and 1 H)", "note": "Its form leaves a lasting rearrangement of the film.", "r²SCAN": 295.0, "LAK": 292.0, "HSE06": 312.0}, {"member": "cell 6, site 96, In 6 (4 O and 1 H)", "r²SCAN": 175.0, "LAK": 174.0, "HSE06": 183.0}], "agreement": {"margin": 2.0, "all methods": {"on_each_member's_sign": {"agree": 2, "disagree": 0}, "on_each_pair's_order": {"agree": 1, "disagree": 0}}, "LAK against r²SCAN": {"on_each_member's_sign": {"agree": 2, "disagree": 0}, "on_each_pair's_order": {"agree": 1, "disagree": 0}, "mean_difference": -2.0, "mean_absolute_difference_as_percent_of_the_mean_size": 0.9, "mean_absolute_difference_in_changes_between_members_as_percent_of_their_mean_size": 1.7}, "HSE06 against r²SCAN": {"on_each_member's_sign": {"agree": 2, "disagree": 0}, "on_each_pair's_order": {"agree": 1, "disagree": 0}, "mean_difference": 12.5, "mean_absolute_difference_as_percent_of_the_mean_size": 5.3, "mean_absolute_difference_in_changes_between_members_as_percent_of_their_mean_size": 7.5}}}]}